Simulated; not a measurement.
{"reaction": "[MoO₄]²⁻ + 2 H₂O + H⁺ + e⁻ ⇌ [MoO(OH)₅]²⁻", "what": "Reduction of Mo(VI) with only water's ligands, at a net charge of −2, to Mo(V), with a proton for each electron", "about": "An equilibrium in water at 25 °C and infinite dilution, of the sort that decides what wet etches, cleans and polishes dissolve and keep in solution. A complex here has one central atom, and is given in its lowest form found, with whatever number of bound waters that has. Ions and ligands are crossed to fill series, so many of these species would really precipitate, polymerise or react further, or form too slowly to be seen, and none of that is considered.", "series": ["Reduction of M(VI) with only water's ligands, at a net charge of −2, to M(V), with a proton for each electron", "Reduction of Mo(VI) with only water's ligands, at a net charge of q, to Mo(V), with a proton for each electron"], "method": {"solvent": "There are two models of the water, both inside a continuum. The fuller one gives each solute 12 explicit outer waters, beyond any that are bound to its centre. The other has no outer waters. The continuum has no hydrogen bonds, and hydrates small or highly charged ions too weakly, so without outer waters a reaction that neutralises charge is often too favourable by many powers of ten.", "structures": "The learned potential OrbMol-v2, with a cheap continuum and corrections from DFT, searched the number of bound waters, the donors, the protons' places, the shape and the conformation. The lowest forms were then relaxed in B3LYP-D4 by PySCF, in C-PCM water with SMD's radii, with def2-SVP on H to F, def2-TZVP on heavier atoms (less the main groups' f functions), and diffuse functions on N, chalcogens and halogens. They were ranked by their free energy in ωB97M-V, the main method, less 8 kJ/mol for each bound water, which is our estimate of its gain from outer waters. The lowest was given outer waters, as were any close second and any likely form with one or two more bound waters, which may last only among outer ones. The lowest of those was then taken, by that method and the potential's vibrations, or by DFT's own where those were in doubt. It's used in every method. The model with no outer waters uses the form from which that cluster was begun, which needn't be its own lowest. Except under its clusters, a species is described below as it is with no outer waters.", "outer_waters": "The learned potential searched about 250 arrangements of the outer waters on that form, and B3LYP-D4 relaxed the whole of the likeliest cluster in which the solute keeps its protons and ligands. Its vibrations are from one-sided differences of DFT's forces, less the potential's estimate of their anharmonic error. A solute X has the chemical potential of X(H₂O)₁₂, less that of (H₂O)₁₂ at a twelfth of the liquid's concentration. One minimum so stands for the liquid's many arrangements. Bound waters may come off as it relaxes, which leaves more than 12 outer ones, and those further ones are subtracted at water's own chemical potential. The solute's conformation isn't searched again among the waters, so it may keep an inner hydrogen bond that they would really open. A free ligand, or an ion with only water's ligands, usually has the mean of two or three independent searches. Any CCSD(T) value with outer waters is ωB97M-V's, plus what CCSD(T) changes in the reaction without them, in which each proton is for this counted as H₃O⁺ less H₂O. There is none if a species has another form among the waters.", "free_energies": "All methods share the terms for nuclear motion: a rigid rotor with B3LYP-D4's unscaled harmonic vibrations, from differences of its forces, with Grimme's free-rotor entropy for modes under about 100 cm⁻¹. Small imaginary wavenumbers, which waters' nearly free turns often give, count as real. The terms include the spin's multiplicity and the symmetry number, which for a complex and its clusters is that of its donors on the nearest ideal polyhedron, halved if it's chiral and its ligand isn't. A linear complex has the whole molecule's, if that is larger. Other forms, conformers and orbital degeneracy aren't counted. Solutes are at 1 mol/L, and water is the pure liquid.", "stand_ins": "So it searched again, with a closed-shell element standing in for the centre, for the forms and outer waters of [MoO₄]²⁻, and for the forms and outer waters of [MoO(OH)₅]²⁻. DFT relaxed both results with the real element, and the second was taken if it was clearly lower or a new form.", "energies": "Final energies are single points by PySCF, in the def2-TZVPD basis with density fitting, in SMD's continuum of water at 25 °C, with SMD18's radii for Br and I and at least 2 Å for each metal. Elements past Kr have def2's scalar-relativistic core potentials, and there is no other relativity, no spin–orbit coupling and no counterpoise correction. The second continuum is C-PCM, with 1.2 times the van der Waals radii (1.32 Å for H, and at least 2.4 Å for metals) and no surface tensions. The values in a vacuum are on the same structures. There most ions with two or more negative charges don't bind their last electrons, which only the basis holds in. Open shells are unrestricted. Several fillings of the centre's open shell were tried where its levels lie close.", "water": "With outer waters, a water molecule's chemical potential is the step from (H₂O)₁₂ to (H₂O)₁₃, by the means of about 16 searches of each. Without them, it's that of one molecule in the continuum, at 55.34 mol/L.", "electrons": "The electron is at the standard hydrogen electrode, with H₂ gas at 1 bar calculated in the same method.", "properties": "Charges, spins and Wiberg's bond orders are of ωB97M-V's orbitals in SMD, in intrinsic atomic orbitals that are built on the free atoms' Hartree–Fock orbitals. The frontier levels are that calculation's too, where the lowest empty one is often a diffuse state, and the dipole is about the centre of mass.", "tests": "Of 464 species that were searched again with twice the starts, 13 came out over 14 kJ/mol lower with outer waters, which is 2.5 powers of ten in a constant, and 13 as much higher. The largest fall was 25 kJ/mol. Of 925 searches of outer waters on ions that had several, 1 ended over 25 kJ/mol above their middle one, or the lower of two. Such a stray is left out, but wouldn't be noticed in a complex with a ligand, which nearly always has only one. In 189 reactions with no outer waters, ωB97M-V/def2-QZVPPD was 2.9 kJ/mol from the main method on average (4.2% of their free energies' mean size). In 189 reactions with no outer waters, ωB97M-V by Psi4 was 0.9 kJ/mol from the main method on average (1.3% of their free energies' mean size).", "runs": "The runs below include those on rival forms, whose warnings needn't apply to the forms that are used."}, "results": [{"model": "with 12 outer waters", "equation": "[MoO₄]²⁻ + 2 H₂O + H⁺ + e⁻ ⇌ [MoO(OH)₅]²⁻", "known_error": "Against 76 potentials that were measured, or follow from measured constants, ωB97M-V's values with 12 outer waters were 0.20 V off on average (34% of their mean size), with a mean error of +0.12. The other methods' average misses were: PBE0-D3(BJ) 0.19, r²SCAN-D4 0.31, CCSD(T) 0.08 (on 12). Between like-charged cases that differ only in the ion or the ligand, the 104 changes were off by 35% of their measured mean size, and 96% of the 83 of 0.2 V or more had the right sign. Within one oxidation state, the 46 changes were off by 14% of their measured mean size, and 100% of the 35 of 0.2 V or more had the right sign. The check of ωB97M-V, whose marks were 0.3 V, 50% and 85%, was passed. For the 2 with this case's charges, the mean error was −0.12. For the 47 with only water's ligands, the mean error was +0.14, with a standard deviation of 0.27. Too few have this ion to give an error for those.", "scatter": "Independent searches of one solute's outer waters scatter by about 6 kJ/mol, which here is a standard deviation of about 0.05 in the value.", "standard potential against the hydrogen electrode, in V": {"ωB97M-V": -0.42, "PBE0-D3(BJ)": -0.83, "r²SCAN-D4": -0.97}, "agreement": "The 3 methods agree in sign, and span 0.55, or 131% of ωB97M-V's value. They share the structures and the model of the water, whose errors aren't in that spread."}, {"model": "with no outer waters", "equation": "[MoO₄]²⁻ + 2 H₂O + H⁺ + e⁻ ⇌ [MoO(OH)₅]²⁻", "known_error": "Against 76 potentials that were measured, or follow from measured constants, ωB97M-V's values with no outer waters were 0.47 V off on average (83% of their mean size), with a mean error of +0.43. The other methods' average misses were: PBE0-D3(BJ) 0.36, r²SCAN-D4 0.27, LC-ωPBE-D3(BJ) 0.44, CCSD(T) 0.29 (on 12). Between like-charged cases that differ only in the ion or the ligand, the 104 changes were off by 29% of their measured mean size, and 99% of the 83 of 0.2 V or more had the right sign. Within one oxidation state, the 46 changes were off by 18% of their measured mean size, and 100% of the 35 of 0.2 V or more had the right sign. The check of ωB97M-V, whose marks were 0.3 V, 50% and 85%, was missed. For the 2 with this case's charges, the mean error was −0.19. For the 47 with only water's ligands, the mean error was +0.43, with a standard deviation of 0.37. Too few have this ion to give an error for those.", "standard potential against the hydrogen electrode, in V": {"ωB97M-V": -0.81, "PBE0-D3(BJ)": -1.11, "r²SCAN-D4": -1.3, "LC-ωPBE-D3(BJ)": -0.8}, "agreement": "The 4 methods agree in sign, and span 0.50, or 62% of ωB97M-V's value. They share the structures and the model of the water, whose errors aren't in that spread.", "in_another_continuum": {"ωB97M-V in C-PCM": -0.77}}], "change_per_unit_of_pH_V": -0.059, "free_energy's_parts_kJ_per_mol, with H₂ as the reductant": {"ωB97M-V energy in a vacuum": -61.2, "ωB97M-V SMD solvation": 65.2, "B3LYP-D4 nuclear motion, with spin and symmetry": 74.1, "total with no outer waters": 78.2, "ωB97M-V change to the model with outer waters": -37.7, "total with 12 outer waters": 40.5}, "species": [{"species": "[MoO₄]²⁻", "spin": "singlet", "coordination_number": 4, "shape": "tetrahedral", "bonds_to_the_centre": [{"donor": "O", "B3LYP-D4_lengths_Å": [1.773, 1.773, 1.773, 1.774], "ωB97M-V_bond_orders": [1.31, 1.31, 1.31, 1.31]}], "ωB97M-V_charges_e": {"Mo": 1.81, "O, on average": -0.95}, "ωB97M-V_levels_eV": {"highest filled": -9.638, "lowest empty": 1.028}, "ωB97M-V_dipole_D": 0.01, "ωB97M-V_SMD_solvation_energy_kJ_per_mol": -935.3, "B3LYP-D4_zero_point_energy_kJ_per_mol": 28.4, "B3LYP-D4_symmetric_stretch_of_the_bonds_to_the_centre_cm⁻¹": 895, "symmetry_number": 12, "searched": {"relaxations by the learned potential": 528, "constitutions ranked by DFT": 19, "forms that DFT began to relax": 13}, "B3LYP-D4_harmonic_wavenumbers_cm⁻¹": "288 291 297 297 299 795 796 796 895", "B3LYP-D4_atoms_Å": "Mo 0.000 0.000 0.000; O 0.375 -1.122 1.322; O 0.740 1.577 0.334; O 0.646 -0.644 -1.521; O -1.758 0.188 -0.136", "its_clusters_with_outer_waters": [{"hydrogen_bonds_given_to_the_outer_waters": 0, "hydrogen_bonds_taken_from_them": 9, "ωB97M-V_charge_on_them_e": -0.6, "B3LYP-D4_bonds_to_the_centre_Å": {"O": [1.754, 1.773, 1.779, 1.782]}, "ωB97M-V_chemical_potential_less_that_with_no_outer_waters_kJ_per_mol": -24.2}, {"hydrogen_bonds_given_to_the_outer_waters": 0, "hydrogen_bonds_taken_from_them": 8, "ωB97M-V_charge_on_them_e": -0.53, "B3LYP-D4_bonds_to_the_centre_Å": {"O": [1.768, 1.772, 1.774, 1.775]}, "ωB97M-V_chemical_potential_less_that_with_no_outer_waters_kJ_per_mol": -25.8}, {"hydrogen_bonds_given_to_the_outer_waters": 0, "hydrogen_bonds_taken_from_them": 9, "ωB97M-V_charge_on_them_e": -0.59, "B3LYP-D4_bonds_to_the_centre_Å": {"O": [1.753, 1.766, 1.784, 1.785]}, "ωB97M-V_chemical_potential_less_that_with_no_outer_waters_kJ_per_mol": -27.0}], "the_first_cluster's_B3LYP-D4_atoms_Å": "Mo 0.000 0.000 0.000; O 0.303 -1.571 0.766; O 0.836 1.291 0.894; O 0.570 -0.032 -1.659; O -1.755 0.309 0.010; O -1.180 -1.455 -3.301; H -0.526 -0.926 -2.790; H -1.910 -1.598 -2.653; O -0.978 -2.087 3.112; H -0.494 -1.953 2.257; H -1.281 -3.007 3.097; O -2.865 2.742 -0.379; H -2.497 1.824 -0.315; H -2.741 2.998 -1.305; O 2.671 2.948 -0.271; H 2.713 3.720 0.313; H 2.008 2.353 0.156; O 0.952 1.435 3.659; H 0.025 1.736 3.803; H 0.999 1.339 2.679; O -1.285 -3.669 -0.079; H -1.611 -4.078 0.737; H -0.670 -2.959 0.226; O -0.005 -3.937 -3.469; H -0.420 -3.039 -3.437; H 0.355 -4.008 -4.365; O -2.806 -0.025 2.563; H -2.512 0.122 1.635; H -2.251 -0.783 2.852; O 0.974 -1.061 4.860; H 1.010 -0.166 4.446; H 0.293 -1.525 4.328; O -1.716 2.284 3.681; H -2.135 1.463 3.328; H -1.491 2.806 2.875; O -3.038 -1.825 -1.238; H -2.527 -2.555 -0.818; H -2.701 -1.024 -0.776; O -0.820 3.535 1.352; H -0.191 2.804 1.165; H -1.549 3.385 0.708"}, {"species": "[MoO(OH)₅]²⁻", "spin": "doublet", "spins_tried": ["doublet"], "ωB97M-V_⟨S²⟩": 0.756, "coordination_number": 6, "shape": "distorted octahedral", "opposite_each_other": ["O and OH", "OH and OH", "OH and OH"], "bonds_to_the_centre": [{"donor": "O", "B3LYP-D4_lengths_Å": [1.728], "ωB97M-V_bond_orders": [1.7]}, {"donor": "OH", "B3LYP-D4_lengths_Å": [2.009, 2.017, 2.03, 2.089, 2.147], "ωB97M-V_bond_orders": [0.6, 0.59, 0.56, 0.52, 0.41]}], "ωB97M-V_charges_e": {"Mo": 1.79, "OH, on average": -0.62, "O": -0.71}, "ωB97M-V_spin_on_the_centre": 0.97, "most_positive_proton": {"on": "O", "ωB97M-V_charge_e": 0.376, "B3LYP-D4_bond_length_Å": 0.969}, "ωB97M-V_levels_eV": {"highest filled": -7.834, "lowest empty": 0.939}, "ωB97M-V_dipole_D": 4.07, "ωB97M-V_SMD_solvation_energy_kJ_per_mol": -931.7, "B3LYP-D4_zero_point_energy_kJ_per_mol": 173.8, "symmetry_number": 4, "searched": {"relaxations by the learned potential": 528, "constitutions ranked by DFT": 23, "forms that DFT began to relax": 12}, "other_forms": [{"form": "[MoO₂(OH)₃]²⁻", "spin": "doublet", "shape": "trigonal bipyramidal", "donors": {"OH": 3, "O": 2}, "free_energy_above_it_with_no_outer_waters_kJ_per_mol": {"ωB97M-V": -10.0, "PBE0-D3(BJ)": -18.6, "r²SCAN-D4": -11.8, "LC-ωPBE-D3(BJ)": -11.7}}], "B3LYP-D4_harmonic_wavenumbers_cm⁻¹": "125 133 170 195 214 232 242 247 258 281 294 314 320 348 365 441 467 480 539 637 699 727 735 749 882 3779 3781 3784 3805 3816", "B3LYP-D4_atoms_Å": "Mo 0.000 0.000 0.000; O 1.950 0.848 0.295; O -0.548 1.922 0.276; O 1.022 -1.749 0.130; O -1.476 -0.639 -0.631; O 0.570 0.331 -1.982; O -0.262 -0.173 1.984; H 2.647 0.183 0.211; H -0.298 2.493 -0.466; H 1.545 -1.931 -0.665; H 1.443 0.748 -1.956; H 0.067 -1.015 2.335", "forms_compared_with_outer_waters": {"about": "Each is from its own search, and as DFT left it. Their free energies are by ωB97M-V and the learned potential's vibrations, and are unsure by about 10 kJ/mol. ", "forms": [{"form": "[MoO(OH)₅]²⁻", "spin": "doublet", "shape": "octahedral", "donors": {"OH": 5, "O": 1}, "free_energy_kJ_per_mol": 0}, {"form": "[MoO₂(OH)₃]²⁻", "spin": "doublet", "shape": "trigonal bipyramidal", "donors": {"OH": 3, "O": 2}, "free_energy_kJ_per_mol": 6}]}, "its_clusters_with_outer_waters": [{"hydrogen_bonds_given_to_the_outer_waters": 4, "hydrogen_bonds_taken_from_them": 9, "ωB97M-V_charge_on_them_e": -0.71, "B3LYP-D4_bonds_to_the_centre_Å": {"O": [1.709], "OH": [1.996, 2.019, 2.026, 2.058, 2.259]}, "ωB97M-V_chemical_potential_less_that_with_no_outer_waters_kJ_per_mol": -44.6}, {"hydrogen_bonds_given_to_the_outer_waters": 3, "hydrogen_bonds_taken_from_them": 9, "ωB97M-V_charge_on_them_e": -0.72, "B3LYP-D4_bonds_to_the_centre_Å": {"O": [1.708], "OH": [1.984, 2.013, 2.054, 2.104, 2.19]}, "ωB97M-V_chemical_potential_less_that_with_no_outer_waters_kJ_per_mol": -45.9}], "the_first_cluster's_B3LYP-D4_atoms_Å": "Mo 0.000 0.000 0.000; O 2.180 0.568 -0.163; O -0.295 1.942 0.358; O 0.804 -1.857 -0.371; O -1.619 -0.540 0.089; O 0.102 0.414 -1.981; O 0.509 -0.159 1.947; H 2.605 0.273 0.654; H -0.166 2.523 -0.414; H 0.965 -2.005 -1.321; H 0.264 1.355 -2.186; H 0.860 -1.025 2.248; O 0.753 3.234 -2.058; H 1.500 3.356 -1.421; H 0.463 4.124 -2.308; O -1.497 0.271 3.673; H -0.739 0.106 3.045; H -1.075 0.493 4.516; O 1.383 -2.715 2.923; H 2.140 -2.724 2.295; H 0.673 -3.165 2.410; O -1.955 -3.164 -2.367; H -1.983 -2.245 -2.728; H -1.927 -3.732 -3.149; O -2.233 2.545 2.160; H -1.544 2.394 1.465; H -2.076 1.802 2.782; O 2.633 3.096 -0.078; H 3.570 3.233 -0.279; H 2.487 2.082 -0.130; O 1.540 -1.486 -3.272; H 2.425 -1.248 -2.916; H 0.977 -0.750 -2.924; O -2.035 -0.549 -3.268; H -1.832 -0.496 -4.214; H -1.245 -0.145 -2.813; O 3.794 -0.477 -1.952; H 4.257 -1.178 -1.470; H 3.170 -0.069 -1.264; O 3.142 -2.528 0.760; H 3.376 -3.392 0.391; H 2.301 -2.265 0.288; O 2.018 2.001 2.781; H 2.235 2.463 1.952; H 1.484 1.221 2.488; O -0.488 -3.693 1.071; H -0.040 -3.061 0.440; H -0.278 -4.577 0.736"}], "run_times": ["a search by a learned potential (OrbMol-v2, with a cheap continuum), with single points by B3LYP-D4 in C-PCM water in PySCF, 3 runs (3 to 15 atoms): 18 to 112 s each on 8 vCPUs (AMD EPYC).", "relaxation of the likeliest forms by B3LYP-D4 in C-PCM water, in PySCF, 3 runs (3 to 5 atoms): 17 to 63 s each on 4 vCPUs (AMD EPYC).", "a search by a learned potential (OrbMol-v2, with a cheap continuum), with single points and forces by B3LYP-D4 in C-PCM water in PySCF, 2 runs (14 to 15 atoms): 142 to 257 s each on 8 vCPUs (AMD EPYC).", "relaxation of the likeliest forms by B3LYP-D4 in C-PCM water, in PySCF, 4 runs (11 to 12 atoms): 102 to 720 s each on 8 vCPUs (AMD EPYC).", "a search by a learned potential (OrbMol-v2, with a cheap continuum and a closed-shell stand-in for the centre), with single points by B3LYP-D4 in C-PCM water in PySCF, 2 runs (11 to 15 atoms): 65 to 262 s each on 8 vCPUs (AMD EPYC).", "a search by a learned potential (OrbMol-v2, with a cheap continuum and a closed-shell stand-in for the centre), with single points and forces by B3LYP-D4 in C-PCM water in PySCF, 2 runs (12 to 14 atoms): 167 to 190 s each on 8 vCPUs (AMD EPYC).", "vibrations by B3LYP-D4 in C-PCM water, in PySCF, 4 runs (2 to 9 atoms): 5 to 181 s each on 4 vCPUs (AMD EPYC).", "def2-TZVPD single points in PySCF, in four functionals in SMD water, and in ωB97M-V also in C-PCM and a vacuum, 5 runs (2 to 12 atoms): 5 to 354 s each on 4 vCPUs (AMD EPYC).", "a search for forms with more bound waters by a learned potential (OrbMol-v2, with a cheap continuum), with single points by B3LYP-D4 in C-PCM water in PySCF (11 atoms): 34 s on 8 vCPUs (AMD EPYC).", "a search of outer waters by a learned potential (OrbMol-v2, with a cheap continuum), 7 runs (41 to 48 atoms): 584 to 989 s each on 32 vCPUs (AMD EPYC).", "relaxation with outer waters by B3LYP-D4 in C-PCM water, in PySCF, 14 runs (41 to 48 atoms): 656 to 3,568 s each on 16 vCPUs (AMD EPYC, Intel Xeon).", "a search of outer waters by a learned potential (OrbMol-v2, with a cheap continuum), with a closed-shell stand-in for the centre, 7 runs (41 to 48 atoms): 423 to 1,279 s each on 32 vCPUs (AMD EPYC, Intel Xeon).", "vibrations with outer waters by B3LYP-D4 in C-PCM water, in PySCF, 7 runs (41 to 48 atoms): 1,362 to 2,045 s each on 32 vCPUs (AMD EPYC, Intel Xeon).", "def2-TZVPD single points in PySCF, in three functionals in SMD water, 7 runs (41 to 48 atoms): 561 to 1,448 s each on 16 vCPUs (AMD EPYC, Intel Xeon).", "vibrations by B3LYP-D4 in C-PCM water, in PySCF (12 atoms): 157 s on 16 vCPUs (AMD EPYC).", "relaxation by B3LYP-D4 in C-PCM water, in PySCF (2 atoms): 17 s on 4 vCPUs (AMD EPYC)."]}